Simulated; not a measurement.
{"formula": "Ag2FeGeS4", "space_group": "I-4", "property": "magnetic ordering temperature, exchange couplings and magnons", "method": {"name": "r²SCAN fit to collinear orders' energies, with a classical Monte Carlo", "program": "The DFT code and UppASD 6.0.2", "known_error": "On insulators in our tests, it came within a quarter of the measured ordering temperature for 8 of 17, and was mostly too high."}, "notes": ["These values belong to the calculated collinear order, which may well not be the real one, and another order would have others.", "The couplings are from the energies of collinear orders, with the relaxed crystal held. 12 runs were made, in cells of up to 32 atoms. The k-meshes have 30 to 75 points.", "The Curie–Weiss temperature is much rougher than an ordering temperature, and can have the wrong sign where couplings compete.", "A coupling's neighbours are the number of such pairs that an atom of its first site has, on average.", "With the same couplings, quantum spins S would have mean-field and Curie–Weiss temperatures (S + 1)/S times as large as these classical ones.", "For Cr, Mn, Fe and Ni, r²SCAN's couplings are about 1.2 to 2.2 times too strong (judging by Alaei et al., arXiv:2504.15764). Classical spins order too low, which partly hides that in the temperature.", "The remaining notes are on the crystal's structure and ground state.", "r²SCAN can choose the wrong magnetic order, or give one to a crystal that really has none."], "caution": "Some of these results are doubtful; see the notes after them.", "structure": {"cell": {"a": 5.688, "c": 10.59}, "sites": [["Ag", "2a", 0, 0, 0], ["Ag", "2c", 0, 0.5, 0.25], ["Fe", "2b", 0, 0, 0.5], ["Ge", "2d", 0, 0.5, 0.75], ["S", "8g", 0.2086, 0.2564, 0.6264]], "relaxed_in": "r²SCAN", "starting_structure": "a calculated one from the Open Quantum Materials Database"}, "values": {"neel_temperature_K": null, "mean_field_temperature_K": null, "curie_weiss_temperature_K": -47, "model_keeps_the_order": null, "magnon_bandwidth_meV": null, "mean_spins_with_what_they_induce_μB": {"Fe": 4.0}, "chief_couplings": [{"pair": "Fe–Fe", "distance_Å": 6.65, "neighbours": 8, "spins": "half opposed", "J_meV": -0.62}, {"pair": "Fe–Fe", "distance_Å": 8.04, "neighbours": 4, "spins": "opposed", "J_meV": -1.77}]}, "ground_state": {"method": "r²SCAN", "program": "dft", "energy_above_hull_meV_per_atom": 0, "magnetic_order": "antiferromagnetic"}, "notes_on_the_results": {"notes": ["They are fitted to E = −Σ J e·e over pairs of unit vectors, so a positive J favours parallel spins. There are 3 couplings, out to 8.0 Å, which take in those of longer bonds. Of the couplings, 1 is too small to tell from none, and taken as none. The fit misses the energies by 0.36 meV per spin, where those energies span 9.9 meV per spin. So large a misfit could hide weak couplings that matter, so the results are rough.", "All of one atom's couplings add up to: Fe +7.07 meV. In such a sum each counts as positive where it favours this order. In the model, parallel spins lie 9.6 meV per spin above this order, with the structure held.", "Cooled in UppASD, the model ends in a spiral or canted state, 0.22 meV per spin below this order. That gain is 5.8% of the cooled state's energy. In that state the Fe–Fe pairs at 6.65 Å that are parallel in this order have a mean cosine of −0.14, and the Fe–Fe pairs at 6.65 Å that are opposed in this order have a mean cosine of −0.19. The gain is under twice what the fit misses its own energies by, so it doesn't show which state is really lower.", "In a classical Monte Carlo (UppASD) the cooled state orders at 16 K, against 29 K in mean field. Since that state isn't the collinear order that was calculated, neither of its temperatures is given as a value.", "The remaining notes are on the crystal's structure and ground state.", "Without a U, the gap in r²SCAN of a compound with moments on an open d shell can be several times too narrow."]}, "run_times": {"this_property": ["r²SCAN single point, 10 runs (spin-polarised): from 16 s (16 atoms, 60 k-points) to 83 s (32 atoms, 36 k-points) on 16 vCPUs (AMD EPYC), summing to 7.4 min.", "r²SCAN single point, 2 runs (16 atoms, 75 k-points, spin-polarised): 33 to 36 s each on 4 vCPUs (AMD EPYC).", "UppASD, classical Heisenberg Monte Carlo temperature scan with the model's ground state (2 spins and 12 couplings per cell, supercells of some thousands of spins): 30 s on 16 vCPUs (AMD EPYC).", "Together these used 2.2 vCPU-hours."]}}